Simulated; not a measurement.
{"formula": "Ba2InRuO6", "space_group": "Fm-3m", "property": "effective masses", "method": {"name": "r²SCAN without spin–orbit coupling or phonons, as the bare bands' conductivity masses, averaged over each edge's carriers at 300 K", "program": "The DFT code and BoltzTraP2 26.3.1", "known_error": "We have no test on magnets, whose masses depend strongly on the functional."}, "notes": ["The distance to the next band is the least at one k-point, among the states within 0.1 eV of the edge.", "The masses are averaged over magnetic domains.", "Spin–orbit coupling on its heavy atoms can change the masses markedly.", "The moments are held in their order, which a real crystal may have lost at 300 K. Another order, even of nearly the same energy, can halve or double a heavy mass.", "The remaining notes are on the crystal's structure and ground state.", "r²SCAN can choose the wrong magnetic order, or give one to a crystal that really has none."], "caution": "Some of these results are doubtful; see the notes after them.", "structure": {"cell": {"a": 8.216}, "sites": [["Ba", "8c", 0.25, 0.25, 0.25], ["In", "4a", 0, 0, 0], ["Ru", "4b", 0.5, 0.5, 0.5], ["O", "24e", 0.2614, 0, 0]], "relaxed_in": "r²SCAN", "starting_structure": "a calculated one from the Alexandria database"}, "values": {"electron_mass_mₑ": 2.8, "electron_density_of_states_mass_mₑ": 3.0, "effective_density_of_conduction_states_at_300_K_per_cm3": 1.3e+20, "distance_to_the_next_conduction_band_of_its_spin_eV": 0.2, "hole_mass_mₑ": 2.6, "hole_density_of_states_mass_mₑ": 3.2, "effective_density_of_valence_states_at_300_K_per_cm3": 1.4e+20, "distance_to_the_next_valence_band_of_its_spin_eV": 0.27}, "ground_state": {"method": "r²SCAN", "program": "dft", "energy_above_hull_meV_per_atom": 0, "magnetic_order": "antiferromagnetic"}, "notes_on_the_results": {"notes": ["The gap of these bands, 1.26 eV, is well under HSE06's, 2.57, so their edges may be other states than the real ones, or have other shapes.", "The magnetic cell is twice as large as the crystal's primitive cell. That folds the bands, so the next band can be the same one, brought from another wavevector.", "The remaining notes are on the crystal's structure and ground state.", "Without a U, the gap in r²SCAN of a compound with moments on an open d shell can be several times too narrow.", "The ground state leaves out spin–orbit coupling, which is strong on Ru, and can change or remove the moments, and with them the order and any gap."]}, "run_times": {"this_property": ["r²SCAN single point with band energies, 5 runs (20 atoms, 150 k-points, spin-polarised): from 14 s (bands at 22 k-points) to 49 s (bands at 320 k-points) on 16 vCPUs (AMD EPYC), summing to 2.6 min.", "BoltzTraP2, band interpolation and Boltzmann transport (20 atoms, 14 bands, 234 irreducible k-points): 6 s on 4 vCPUs (AMD EPYC).", "Together these used 42 vCPU-minutes."]}}